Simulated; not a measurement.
{"formula": "RbCaCrCl6", "space_group": "P-31c", "property": "orbital make-up of the electronic states", "method": {"name": "r²SCAN+U+rVV10 (U = 1 eV on Cr), with Löwdin's projections of the states", "program": "our DFT code", "known_error": "In our tests on eleven compounds of Cr to Ni, VASP's U, which acts on other orbitals than our DFT code's, gave the d states 1 to 9 points more of the valence edge, in one made the lowest empty state another band's, and moved the d states' centre up by up to 0.4 eV and the anion's p down by up to 0.6 in the five where those were compared, while another choice of orbitals often changes a share by 10 to 60% of itself."}, "notes": ["Our DFT code projects the states on free atoms' orbitals, made orthogonal by Löwdin's method, and our own script averages over energy, so counts and shares are approximate.", "A shell's centre is the mean energy of the middle 80% of its filled states, over all its element's atoms, and its marks are the means around their 10% and 90% points. Its count includes its share of the bonds, so a formally empty shell has one too.", "Energies are from the valence-band top, and states are counted down to −17 eV. A shell may have gaps between its marks, so its centre is a mean and needn't be a level. Weight in a distant band can pull a mark far out, and the centre too.", "The U lowers the filled states of the shell that it acts on and raises the empty ones, so these figures depend on its size.", "The shares of the highest filled and the lowest empty state are means over any states that are degenerate with them. Those within 0.3 eV can differ, since a flatter band nearby can outweigh that state.", "The rest of the states lies in shells that aren't named, such as most elements' outer s, or in no orbital, as between the atoms. Most metals' empty p shells aren't projected on, so their neighbours' counts and shares take in part of that weight.", "The empty d shell of Ca is projected on for the shares, and not for the counts.", "The d shell of Ca is wide enough to take in part of the neighbours' states, so its weight in the filled states can be too high.", "These states are calculated without spin–orbit coupling, which would split Rb 4p.", "The remaining notes are on the crystal's structure and ground state.", "In our tests on five chlorides and bromides, the gap in r²SCAN with a U was up to 1.5 eV too narrow.", "r²SCAN+U+rVV10 can choose the wrong magnetic order, or give one to a crystal that really has none."], "caution": "The crystal's structure or ground state is in some doubt; see the notes after the results.", "structure": {"cell": {"a": 6.674, "c": 13.918}, "sites": [["Rb", "2b", 0, 0, 0], ["Ca", "2c", "1/3", "2/3", 0.25], ["Cr", "2d", "2/3", "1/3", 0.25], ["Cl", "12i", 0.0397, 0.3865, 0.6501]], "relaxed_in": "r²SCAN+U+rVV10 (U = 1 eV on Cr)", "starting_structure": "a calculated one from the Alexandria database"}, "values": {"filled_shells": {"Rb 4p": {"electrons_per_atom": 6.0, "centre_eV": -8.44, "lower_mark_eV": -8.5, "upper_mark_eV": -8.4}, "Cr 3d": {"electrons_per_atom": 4.4, "centre_eV": -1.79, "lower_mark_eV": -4.0, "upper_mark_eV": -0.1}, "Cl 3p": {"electrons_per_atom": 5.6, "centre_eV": -1.41, "lower_mark_eV": -2.8, "upper_mark_eV": -0.3}}, "shares_within_0.3_eV_of_the_valence_band_top_percent": {"Cl 3p": 63, "Cr 3d": 35, "Ca 3d": 1, "the rest": 2}, "shares_within_0.3_eV_of_the_conduction_band_bottom_percent": {"Cr 3d": 61, "Cl 3p": 32, "Ca 3d": 1, "the rest": 6}, "shares_of_the_highest_filled_state_percent": {"Cl 3p": 65, "Cr 3d": 33, "the rest": 1}, "shares_of_the_lowest_empty_state_percent": {"Cr 3d": 62, "Cl 3p": 30, "the rest": 7}, "other_spins_edge_below_the_valence_band_top_eV": 0.28, "other_spins_edge_above_the_conduction_band_bottom_eV": 1.32, "top_and_bottom_have_opposite_spins": false}, "ground_state": {"method": "r²SCAN+U+rVV10", "program": "our DFT code", "energy_above_hull_meV_per_atom": 45, "magnetic_order": "ferromagnetic", "kind_of_order_is_decided_in_this_method": false}, "notes_on_the_results": {"notes": ["The highest energy at which Rb 4p holds most of the states is −8.39 eV, and the next band begins 4.85 eV above that.", "The remaining notes are on the crystal's structure and ground state.", "The magnetic order is undecided, since the lowest states are too close to rank with confidence."]}, "run_times": {"this_property": ["Our DFT code, r²SCAN+U+rVV10 single point with density of states, 2 runs (18 atoms, 75 k-points, 400-point k-mesh for the density of states, spin-polarised): 93 s to 2.1 min each on 16 vCPUs (Intel Xeon).", "Of these, the runs added for the analysis of the shells (methods run: r²SCAN+U+rVV10) used 34 vCPU-minutes.", "Of these, the runs added for the analysis of the band edges (methods run: r²SCAN+U+rVV10) used 25 vCPU-minutes.", "A calculation may also rest on runs that weren't added for it."]}}